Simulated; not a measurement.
{"formula": "AgCuS", "space_group": "Pnma", "property": "point defect", "of": {"defect": "Cd on Ag's site"}, "method": {"name": "r²SCAN supercell at one k-point, searched from several starting structures in PBEsol, corrected for its size, and set against HSE06's band edges", "program": "VASP 6.6.1, with our DFT code for the band edges and the permittivity, and pydefect 0.10.1 for the correction"}, "notes": ["Only the nearest neighbours are listed, so longer bonds may be left out.", "The remaining notes are on the crystal's structure and ground state.", "A measured crystal that otherwise matches it is reported with a distortion to a lower symmetry, which the calculated one lacks.", "r²SCAN puts Cu's and Ag's filled d levels too high, so such a compound's gap is typically 0.6 to 1.1 eV too narrow, and can close."], "caution": "Some of these results are doubtful; see the notes after them.", "structure": {"cell": {"a": 8.156, "b": 3.98, "c": 6.577}, "sites": [["Ag", "4c", 0.0127, 0.25, 0.1787], ["Cu", "4c", 0.24, 0.25, 0.8015], ["S", "4c", 0.2268, 0.25, 0.4519]], "relaxed_in": "r²SCAN", "starting_structure": "a measured one from the Crystallography Open Database"}, "values": {"stable_charges": null, "transition_levels": null, "formation_energy_with_fermi_level_at_valence_band_top_eV": null, "formation_energy_with_fermi_level_in_mid_gap_eV": null}, "ground_state": {"method": "r²SCAN", "program": "our DFT code", "energy_above_hull_meV_per_atom": 17, "magnetic_order": "none"}, "notes_on_the_results": {"notes": ["Charges from +1 to −3 were calculated, in a supercell of 48 atoms whose images lie 10.3 Å apart. There, at one mean-value k-point, away from Γ, VASP relaxed 21 defect structures with PBEsol, and then, with r²SCAN, the best at each charge that the defect held. A relaxation stops, often at its first step in the second functional, once it is predicted to gain under 4 meV more in the first or 8 meV in the second, and that gain is counted. One that runs out of steps may have up to 50 meV left. The size correction (after Kumagai and Oba) uses a static permittivity of 12 to 22 by axis. Of two sites it is on the one that is lowest at a charge of +1, by 0.01 eV in PBEsol. Its other charges were started only there, and on another site its levels may differ.", "The band edges are HSE06's, by our DFT code, 1.2 eV apart. Aligned by the mean electrostatic potential, HSE06's valence-band top lies 0.68 eV below r²SCAN's, and its conduction-band bottom 0.12 eV below r²SCAN's, whose gap is 0.66 eV with the supercell's settings. Unless it is said below, a deep level stays put while those edges move, so its depth changes by that edge's shift.", "The defect's levels aren't settled, since at a charge of −3 the whole cell rearranged. Started from the same rearrangement, the perfect supercell gains nothing that matters in PBEsol, so the rearrangement is the defect's own, and reaches too far for this cell.", "The study goes on without counting those runs of the defect, so none of the numbers below is settled. As the Fermi level rises through the gap, the defect's charge goes from +1 to 0, then −1. (+1/0) lies 1.05 eV above the valence-band top and 0.17 eV below the conduction-band bottom. (0/−1) lies 1.05 eV above the valence-band top and 0.17 eV below the conduction-band bottom.", "At a charge of +1, it has 2 S at 2.52 Å and 5 Cu at 2.88 to 3.00 Å, where Ag had 2 S at 2.50 Å and 4 Cu at 2.87 to 2.95 Å. At a charge of 0, with one unpaired electron and 47% of the atoms' spin on one Cd, two S and one Cu, it has 3 S at 2.67 to 3.24 Å, 5 Cu at 2.77 to 3.10 Å and 2 Ag at 2.92 to 3.09 Å, where Ag had 3 S at 2.49 to 3.27 Å, 4 Cu at 2.87 to 2.95 Å and 2 Ag at 3.09 Å. At a charge of −1, it has 5 Cu at 2.68 to 3.16 Å, 2 Ag at 2.74 to 2.93 Å and 2 S at 2.75 to 3.02 Å, where Ag had 2 S at 2.50 Å, 4 Cu at 2.87 to 2.95 Å and 1 Ag at 3.09 Å, and lies 0.3 Å off the site.", "Formation energy, not settled: 1.30 eV with the Fermi level in mid-gap (0.69 eV at the valence-band top and 1.58 eV at the conduction-band bottom), under the conditions of growth that favour the defect most, with chemical potentials, counted from the elements at 0 K, of −1.20 eV for Cd and 0.00 eV for Ag, in equilibrium with elemental Ag, solid Cu₃S₂ (structure by analogy), solid CuS from our own calculations and solid CdS from the Materials Project. These energies put the crystal 17 meV per atom above its competing phases of other formulas, which is within the functional's error, so it is taken as level with them, which narrows the chemical potentials' range or fixes them.", "At a charge of 0 the defect can capture a hole from the valence-band top, which frees 1.05 eV. Its luminescence isn't settled, since its levels aren't, so these numbers are only for information. The atoms then move, by 5.2 amu^½ Å in mass-weighted distance, and give 0.31 eV to phonons, so the emission peaks at 0.74 eV. Of that relaxation, 0.05 eV is the correction for the cell's size, mostly for the ions' polarisation beyond it. The motion and its forces are only those within the cell. By the forces that set off that motion, the phonons' mean energy is 18 meV, and so the Huang–Rhys factor is 17. That makes the band 0.18 eV wide at half its height in the cold, and 0.30 eV at 300 K. The two states' parabolas cross 0.44 eV up, which is the classical barrier to capture without light. Any error in HSE06's gap passes into these energies.", "At a charge of −3 at least one starting structure didn't settle, or rearranged the whole cell, and is left out.", "These further numbers aren't settled. Another state at a charge of −3 isn't counted, since the whole cell rearranged. If it is counted, then by r²SCAN's own states, at +1, 0, −1, −2 and −3, the uncounted state at a charge of −3 misses being stable by 0.50 eV.", "The remaining notes are on the crystal's structure and ground state.", "The crystal's relaxation began in space group Pmc2_1 with 12 atoms in the primitive cell, and ended within 0.03 Å of the higher symmetry of space group Pnma."], "on_the_method": {"known_error": "Twenty donors' levels were 0.15 eV from measured ones on average, but the seven deeper than 0.1 eV were 0.4 off and the worst 1.4; formation energies were 0.5 eV off for Schottky and Frenkel pairs, nearly all in halides, and a like calculation of neutral oxygen vacancies was 0.8 eV off."}}, "run_times": {"this_property": ["Our DFT code, r²SCAN single point, 2 runs (12 atoms): 11 s (54 k-points) and 27 s (200 k-points) on 4 vCPUs (AMD EPYC).", "Our DFT code, HSE06 single point with band energies (12 atoms, 72 k-points, bands at 2 k-points): 1.9 min on 16 vCPUs (AMD EPYC).", "Our DFT code, r²SCAN single point with band energies (12 atoms, 108 k-points, bands at 4 k-points): 17 s on 4 vCPUs (AMD EPYC).", "Our DFT code, r²SCAN DFPT Γ-point phonons, permittivity and Born charges with their ground state (12 atoms, 200 k-points, further k-points of its own for the field's response): 2.9 min on 16 vCPUs (AMD EPYC).", "pydefect, finite-size charge corrections, 26 runs: 2 to 3 s each on 4 vCPUs (AMD EPYC), summing to 63 s.", "Its runs, timed or not, include those on the perfect crystal, and any on an element, but not those behind its hull of competing phases."]}}